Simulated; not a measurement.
{"formula": "Tl2TcBr4Cl2", "space_group": "C2/m", "property": "magnetic ordering temperature, exchange couplings and magnons", "method": {"name": "r²SCAN+rVV10 fit to collinear orders' energies, with a classical Monte Carlo", "program": "The DFT code and UppASD 6.0.2", "known_error": "On insulators in our tests, it came within a quarter of the measured ordering temperature for 8 of 17, and was mostly too high."}, "notes": ["The couplings are from the energies of collinear orders, with the relaxed crystal held. 14 runs were made, in cells of up to 36 atoms. The k-meshes have 12 to 24 points.", "The magnons are from linear spin-wave theory without anisotropy.", "The Curie–Weiss temperature is much rougher than an ordering temperature, and can have the wrong sign where couplings compete.", "A coupling's neighbours are the number of such pairs that an atom of its first site has, on average.", "With the same couplings, quantum spins S would have mean-field and Curie–Weiss temperatures (S + 1)/S times as large as these classical ones.", "The values leave out spin–orbit coupling.", "The remaining notes are on the crystal's structure and ground state.", "Without a U, the gap in r²SCAN+rVV10 of a compound with moments on an open d shell can be several times too narrow.", "r²SCAN+rVV10 can choose the wrong magnetic order, or give one to a crystal that really has none."], "caution": "Some of these results are doubtful; see the notes after them.", "values": {"neel_temperature_K": 23, "mean_field_temperature_K": 37, "curie_weiss_temperature_K": -81, "model_keeps_the_order": true, "magnon_bandwidth_meV": 10, "fastest_magnon_speed_km_per_s": 7.4, "slowest_magnon_speed_km_per_s": 1.8, "mean_spins_with_what_they_induce_μB": {"Tc": 3.0}, "chief_couplings": [{"pair": "Tc–Tc", "distance_Å": 7.01, "neighbours": 4, "spins": "opposed", "J_meV": -1.93}, {"pair": "Tc–Tc", "distance_Å": 7.06, "neighbours": 4, "spins": "opposed", "J_meV": -1.87}, {"pair": "Tc–Tc", "distance_Å": 7.23, "neighbours": 2, "spins": "parallel", "J_meV": -1.71}, {"pair": "Tc–Tc", "distance_Å": 7.37, "neighbours": 2, "spins": "parallel", "J_meV": -1.09}]}, "structure": {"cell": {"a": 12.011, "b": 7.23, "c": 7.369, "beta": 127.24}, "sites": [["Tl", "4i", 0.2486, 0, 0.7276], ["Tc", "2a", 0, 0, 0], ["Br", "8j", 0.0231, 0.2449, 0.7823], ["Cl", "4i", 0.2435, 0, 0.2811]], "relaxed_in": "r²SCAN+rVV10", "starting_structure": "a calculated one from the Alexandria database"}, "ground_state": {"method": "r²SCAN+rVV10", "program": "dft", "energy_above_hull_meV_per_atom": 0, "magnetic_order": "antiferromagnetic"}, "notes_on_the_results": {"notes": ["They are fitted to E = −Σ J e·e over pairs of unit vectors, so a positive J favours parallel spins. There are 4 couplings, out to 7.4 Å, which take in those of longer bonds. The fit misses the energies by 0.03 meV per spin, where those energies span 15 meV per spin.", "All of one atom's couplings add up to: Tc +9.64 meV. In such a sum each counts as positive where it favours this order. In the model, parallel spins lie 15 meV per spin above this order, with the structure held.", "In the model this order is stable against every small turn, so no spiral, canting or other order lies lower.", "Couplings that oppose this order cancel 37% of those that favour it. The Monte Carlo's figure is sensitive to errors in that share."]}, "run_times": {"this_property": ["r²SCAN+rVV10 single point, 14 runs (spin-polarised): from 6 s (18 atoms, 24 k-points) to 27 s (36 atoms, 12 k-points) on 16 vCPUs (Intel Xeon), summing to 2.9 min.", "UppASD, classical Heisenberg Monte Carlo temperature scan with the model's ground state and spin waves (2 spins and 12 couplings per cell, supercells of some thousands of spins): 15 s on 16 vCPUs (AMD EPYC).", "Together these used 50 vCPU-minutes."]}}